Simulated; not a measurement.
{"formula": "CeHICl", "space_group": "P6_3mc", "property": "relaxed structure and formation energy", "method": {"name": "r²SCAN+rVV10", "program": "dft", "known_error": "On layered crystals in our tests, it missed measured formation enthalpies by 0.08 eV per atom and volumes by 1.9% on average. Its competing phases and elements may have used any of our builds. Put on one zero, their energies agreed within 0.13 meV per atom in nine of ten, but about one magnetic run in fifty ended in another state."}, "notes": ["A learned potential took the relaxation's first steps, and DFT finished it. No distortion of lower symmetry was looked for, except any that an order of spins or orbitals brings, so the crystal may be unstable against one.", "The values with spin–orbit coupling rest on a further run, with no atom moved and the spins started along c. All the others leave it out.", "The hull is built from a list of measured and predicted phases of these elements, in the same method. Most of those were relaxed by a learned potential and then loosely by DFT, which in a few left the potential's cell as it was.", "The formation energy leaves out zero-point energy, which matters with so much hydrogen.", "The formation energy is relative to fcc Ce, H₂ molecules, solid I₂ and Cl₂ molecules.", "Our list of phases has no other structure of this formula, so none was compared.", "r²SCAN leaves the 4f electron of trivalent Ce at the Fermi level, which can make an insulator a metal. A partly filled 4f shell has several states in r²SCAN, and a calculation can end in one that is up to 0.1 eV per atom above the lowest.", "r²SCAN+rVV10 can choose the wrong magnetic order, or give one to a crystal that really has none.", "The moment on Ce is the spin alone, without the orbital moment, which opposes the spin and is usually larger."], "caution": "Some of these results are doubtful; see the notes after them.", "values": {"formation_energy_eV_per_atom": -1.744, "energy_above_hull_meV_per_atom": 3, "cohesive_energy_eV_per_atom": 4.11, "band_gap_eV": 0.91, "density_g_per_cm3": 4.96, "volume_Å3_per_atom": 25.42, "magnetic_order": "ferromagnetic", "kind_of_order_is_decided_in_this_method": false, "net_moment_μB_per_formula_unit": 1.0, "formation_energy_with_spin_orbit_eV_per_atom": -1.737, "band_gap_with_spin_orbit_eV": 0.84, "dimensions_of_bonding": 2, "is_polar": true, "nearest_neighbours_Å": {"Ce–H": 2.35, "Ce–Cl": 2.9, "H–I": 3.19}, "neighbours": {"Ce": "3 H at 2.35 Å, 3 Cl at 2.90 Å and 3 I at 3.23 Å", "H": "3 Ce at 2.35 Å", "I": "3 H at 3.19 Å and 3 Ce at 3.23 Å", "Cl": "3 Ce at 2.90 Å"}, "lowest_mixture_of_other_formulas": [{"formula": "CeHCl2", "space_group": "P6_3/mmc", "share_of_atoms": 0.5, "formation_energy_eV_per_atom": -2.076, "structure_is_from": "OQMD"}, {"formula": "CeHI2", "space_group": "P6_3/mmc", "share_of_atoms": 0.5, "formation_energy_eV_per_atom": -1.418, "structure_is_from": "OQMD"}], "energy_above_that_mixture_meV_per_atom": 3}, "structure": {"cell": {"a": 4.072, "c": 14.161}, "sites": [["Ce", "2a", 0, 0, 0], ["H", "2b", "1/3", "2/3", 0.0039], ["I", "2b", "1/3", "2/3", 0.6564], ["Cl", "2b", "1/3", "2/3", 0.3797]], "relaxed_in": "r²SCAN+rVV10", "before_relaxation": {"source": "a calculated one from the Open Quantum Materials Database", "space_group": "P6_3mc", "cell": {"a": 4.117, "c": 14.711}, "sites": [["Ce", "2a", 0, 0, 0], ["H", "2b", "1/3", "2/3", 0.0041], ["I", "2b", "1/3", "2/3", 0.6517], ["Cl", "2b", "1/3", "2/3", 0.382]]}}, "notes_on_the_results": {"notes": ["Through its 3 H, 3 I and 3 Cl, Ce shares faces with 6 Ce.", "The strongest bonds, judged by their lengths, form layers, and the shortest contact between those is I–Cl at 3.94 Å.", "The magnetic order is undecided, since the lowest states are too close to rank with confidence.", "The gap depends on the order: in r²SCAN+rVV10 and on the same k-points, another state, with opposed spins and no net moment, has a gap that is 0.08 eV wider.", "Whether the band gap is direct is left open, since the calculated cell, of 32 atoms, is nearly 4 copies of a smaller one, whose bands it folds together.", "Beside the open 4f shell of trivalent Ce, the gap in r²SCAN+rVV10 usually opens at the 4f levels, and one of this size was typically a third of HSE06's in our tests."]}, "run_times": {"relaxation_and_ground_state": ["The learned potential PET-MAD, first guess at the structure, which DFT may not use (8 atoms): 14 s on 4 vCPUs (Intel Xeon).", "r²SCAN+rVV10 single point, 8 runs (spin-polarised): from 64 s (8 atoms, 72 k-points, light settings) to 5.2 min (8 atoms, 400 k-points) on 4 vCPUs (Intel Xeon), summing to 21 min.", "r²SCAN+rVV10 single point, 8 runs (spin-polarised): from 64 s (8 atoms, 243 k-points) to 8.4 min (32 atoms, 24 k-points, light settings) on 16 vCPUs (Intel Xeon), summing to 30 min.", "r²SCAN+rVV10 single point (32 atoms, 108 k-points, spin-polarised): 73 min on 32 vCPUs (Intel Xeon).", "r²SCAN+rVV10 relaxation, 9 runs (spin-polarised): from 3.0 min (8 atoms, 243 k-points, 7 steps) to 32 min (32 atoms, 24 k-points, 4 steps) on 16 vCPUs (Intel Xeon), summing to 1.8 h.", "r²SCAN+rVV10 relaxation, 3 runs (32 atoms, spin-polarised): from 38 min (108 k-points, 2 steps) to 2.5 h (108 k-points, 5 steps) on 32 vCPUs, summing to 3.9 h.", "r²SCAN+rVV10 single point (8 atoms, 72 k-points, light settings): 10 s on 4 vCPUs (Intel Xeon).", "r²SCAN+rVV10 relaxation, with its SCF unconverged, 5 runs (32 atoms, spin-polarised): from 7.0 min (24 k-points) to 50 min (108 k-points) on 16 vCPUs (Intel Xeon), summing to 1.8 h.", "r²SCAN+rVV10 single point, with its SCF unconverged (32 atoms, 108 k-points, spin-polarised): 41 min on 16 vCPUs (Intel Xeon).", "r²SCAN+rVV10 single point with band energies, with its SCF unconverged, 4 runs (32 atoms, 108 k-points, spin-polarised): from 30 min (bands at 11 k-points) to 64 min (bands at 56 k-points) on 16 vCPUs (Intel Xeon), summing to 3.2 h.", "r²SCAN+rVV10 single point with band energies, 2 runs (32 atoms, 108 k-points, spin-polarised): 60 min (bands at 11 k-points) and 63 min (bands at 56 k-points) on 32 vCPUs (Intel Xeon).", "r²SCAN+rVV10 single point with band energies (32 atoms, 18 k-points, bands at 18 k-points, spin-polarised): 14 min on 16 vCPUs (Intel Xeon).", "r²SCAN+rVV10+SOC single point with band energies (32 atoms, 18 k-points, bands at 18 k-points): 2.2 h on 16 vCPUs (Intel Xeon).", "Together these used 399 vCPU-hours."]}}